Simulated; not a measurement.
{"material": "amorphous Hf₉₁Zr₉ oxynitride with 46% N", "family": "amorphous high-κ oxides", "design": {"base": "Hf", "second": "Zr", "second_percent": 9, "third": null, "third_percent": 0, "fourth": null, "fourth_percent": 0, "nitrogen": 46}, "nominal_atomic_percent": {"Hf": 34.65, "N": 28.48, "O": 33.44, "Zr": 3.43}, "method": "The learned potential PET-MAD-S 1.6 cooled 6 melts of about 98 atoms (starting temperature 4400 to 4500 K) at 96 to 300 K/ps, with its pressure corrected to DFT's, to 45% of their starting temperature, and then to 300 K in a few ps. r²SCAN+rVV10 then relaxed each glass's atoms and volume at 0 K. Springs kept the hot anions from pairing. So fast a quench leaves more disorder than a real glass has, and the composition may really crystallise or unmix. VASP then calculated the cells in r²SCAN+rVV10 at one k-point, without spin. A cell counts as relaxed if no force is over 0.15 eV/Å. A learned potential proposes how the ions follow a strain or a field, and directions in which it slides are pinned. That can leave one cell's modulus a fifth too high. The moduli are Voigt's averages, an upper bound. Neighbours are counted within 1.32 times the cation's usual distance to its three nearest anions, and their means are over the cations. The mean bond length averages each kind of bond's median. The formation energy is from the elements' crystals and molecules, whose runs had their own cutoff and k-meshes, with no correction. The electrons' responses are plain r²SCAN's. The spectrum is of independent electrons on a finer mesh, with the empty bands raised by HSE06's shift. Tauc's line is fitted where α is 30,000 to 200,000 per cm, and no gap is given where it ends well below the cells' lowest transitions. The index is at 633 nm, from ε∞ in a finite field, with that spectrum's dispersion.", "check_against_measurements": {"summary": "Against measurements on dense films and bulk glasses of oxides and oxynitrides, this method's mean error, and its root-mean-square error in a change, were: density 1% low and 5% (45 cases); Young's modulus 18% low and 21% (29 cases); index 1% high and 3% (34 cases); dielectric constant κ 3% low and 37% (76 cases); Tauc gap 13% low and 23% (31 cases, and 1 with no value). Over amorphous materials of all sorts, they were 1% high and 2% for 50 bond lengths, and 1% high and 13% for 53 coordination numbers. No formation energy or thermal conductivity was compared.", "properties": {"density": {"bar": "met", "least_change_taken_as_resolved": "12%"}, "Young's modulus": {"bar": "missed, with an error in a change of 21% (23% among films), against a bar of 11% and 64% for predicting no change", "least_change_taken_as_resolved": "26%"}, "refractive index": {"bar": "missed, with an error in a change of 4.1% among films, against a bar of 3.5% and 19% for predicting no change", "least_change_taken_as_resolved": "7%"}, "dielectric constant κ": {"bar": "missed, with an error in a change of 37% (45% among films), against a bar of 15% and 90% for predicting no change", "least_change_taken_as_resolved": "57%"}, "Tauc gap": {"bar": "missed, with an error in a change of 23%, against a bar of 9% and 39% for predicting no change", "least_change_taken_as_resolved": "26%"}, "mean bond length": {"bar": "missed, with an error in a change of 2.7% among films, against a bar of 2% and 22% for predicting no change", "least_change_taken_as_resolved": "4%"}, "mean coordination number": {"bar": "missed, with an error in a change of 13% (15% among films), against a bar of 10% and 69% for predicting no change", "least_change_taken_as_resolved": "17%"}}}, "density_g_per_cm3": {"mean": 9.597, "standard_error": 0.07, "cells": 6}, "youngs_modulus_gpa": {"mean": 163.974, "standard_error": 8.852, "cells": 4}, "refractive_index": {"mean": 2.459, "standard_error": 0.008, "cells": 4}, "static_dielectric_constant": {"mean": 23.418, "standard_error": 0.567, "cells": 4}, "tauc_gap_ev": {"mean": 3.277, "standard_error": 0.07, "cells": 4}, "mean_coordination": {"mean": 5.898, "standard_error": 0.036, "cells": 6}, "mean_bond_length_angstrom": {"mean": 2.136, "standard_error": 0.003, "cells": 6}, "formation_energy_ev_per_atom": {"mean": -2.757, "standard_error": 0.008, "cells": 6}, "reuss_lower_bound_on_youngs_modulus_gpa": 147.087, "neighbours": {"Hf": {"N": {"number": 2.941, "median_distance_angstrom": 2.141}, "O": {"number": 2.966, "median_distance_angstrom": 2.129}}, "N": {"Hf": {"number": 3.589, "median_distance_angstrom": 2.141}, "Zr": {"number": 0.304, "median_distance_angstrom": 2.165}}, "O": {"Hf": {"number": 3.071, "median_distance_angstrom": 2.129}, "Zr": {"number": 0.328, "median_distance_angstrom": 2.143}}, "Zr": {"N": {"number": 2.55, "median_distance_angstrom": 2.165}, "O": {"number": 3.25, "median_distance_angstrom": 2.143}}}, "spectrum": {"note": "Near and below the gap it includes the defect states that so fast a quench leaves.", "photon_energy_ev": [2.3, 2.8, 3.3, 3.8, 4.3, 4.8, 5.3, 5.8, 6.3], "epsilon_2": [0.0, 0.0, 0.064, 0.613, 1.881, 3.238, 4.516, 5.468, 5.986]}, "notes_on_the_results": {"remarks": ["3 of the 6 melts showed Bragg peaks at first, and ended amorphous only when cooled again, faster.", "Cell 1 gave no elastic constants. They came out unstable, which this method's noise can cause.", "Cell 6 gave no elastic constants. They came out unstable, which this method's noise can cause.", "HSE06's highest filled and lowest empty levels at Γ, which may be a defect's, lie 2.96, 3.63, 3.45, 3.26 eV apart in the cells. It puts the six levels on each side of the gap 0.80 eV further apart, on average, than r²SCAN does.", "Tauc's line is fitted to the cells' mean r²SCAN spectrum of independent electrons, raised by that much, where α is 30,000 to 200,000 cm⁻¹. α first reaches 10,000 cm⁻¹ at 3.55 eV and 100,000 cm⁻¹ at 4.15 eV.", "The cells' own indices are 2.449, 2.442, 2.471, 2.475, and those cells' mean density is 9.603 g/cm³."]}, "run_times": ["melt and quench on the learned potential PET-MAD-S 1.6 (with VASP's single points, to correct its pressure), 6 runs (97 to 100 atoms): 7,684 to 10,758 s each on 4 vCPUs (AMD EPYC).", "r²SCAN+rVV10 relaxation in VASP, 6 runs (97 to 100 atoms): 355 to 1,325 s each on 16 vCPUs (Intel Xeon).", "r²SCAN response to a field in VASP, 4 runs (97 to 100 atoms): 1,121 to 2,655 s each on 16 vCPUs (AMD EPYC, Intel Xeon).", "r²SCAN+rVV10 force constants in VASP, 4 runs (97 to 100 atoms): 522 to 2,127 s each on 16 vCPUs (AMD EPYC, Intel Xeon).", "r²SCAN+rVV10 elastic constants in VASP, with no result, 2 runs: 998 to 1,283 s each on 16 vCPUs (AMD EPYC, Intel Xeon).", "HSE06 levels in VASP, 4 runs (97 to 100 atoms): 167 to 297 s each on 16 vCPUs (AMD EPYC, Intel Xeon).", "r²SCAN optical spectrum in VASP, 4 runs (97 to 100 atoms): 551 to 947 s each on 16 vCPUs (AMD EPYC, Intel Xeon).", "r²SCAN+rVV10 elastic constants in VASP, 4 runs (97 to 100 atoms): 826 to 1,862 s each on 16 vCPUs (AMD EPYC, Intel Xeon)."]}